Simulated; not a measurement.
{"series": "On surfaces of AlF₃, a metal atom takes 2 SCH₃ in exchange for the surface's halide", "what_changes": "the face or the site", "about": "These values are gathered from the members' own records, and the series may have further members that aren't given here. A pair of members is compared in the methods that have both. The methods disagree on it if two put it in opposite orders, each by more than any stated margin, and it's otherwise too close to tell if one is within that margin. Signs are counted likewise. A percentage is null where the mean size is within the margin. Agreement between methods doesn't show that they're right.", "quantities": [{"quantity": "the energy to take up the last ligand from its acid, in eV", "methods_and_checks": ["A model of a step in thermal atomic layer etching. Materials and reagents are varied systematically, so this pair needn't be a known or workable etch. Each value is the energy of its equation's right side less the left, so a large positive one is a very unfavourable step. What isn't in square brackets is a gas. Each gas is the one written molecule, though some would condense or form dimers, as those of Al and Ga do strongly. Plane-wave PAW DFT, with no zero-point terms. Learned potentials proposed the structures, r²SCAN+rVV10 converged them, and any other method is a single point on those. RPBE has no dispersion term, so can put a state that dispersion binds, as it does a large adsorbed molecule, far too high. This sort missed our check against the temperatures at which chlorosilanes and TiCl₄ begin to etch fluoride powders, which tests only an order. Over 17 cases, the energy of an atom's whole removal from one flat face in r²SCAN+rVV10 put 28 of 38 like pairs (74%) in the measured order, where the mark was 75% and chance gives 50%. Those cases rest on seven slabs, and no other ligand or sort of surface was tested. With two or more ligands on the atom, one search alone can miss a far lower form. "], "members": [{"member": "α-AlF₃(01-12) at its fivefold site", "note": "[Al with 1 SCH₃] + CH₃SH → [Al with 2 SCH₃] + HF. By a learned potential, the surface with 2 SCH₃ on its Al atom and 2 F fewer is metastable by about 0.3 eV.", "r²SCAN+rVV10": 1.14, "HSE06-D3(BJ)": 0.95, "rev-vdW-DF2": 1.11, "RPBE": 1.59, "ωB97M-V": 1.11}, {"member": "α-AlF₃(01-12) at its sixfold site", "note": "[Al with 1 SCH₃] + CH₃SH → [Al with 2 SCH₃] + HF.", "r²SCAN+rVV10": 0.72, "HSE06-D3(BJ)": 0.51, "rev-vdW-DF2": 0.7, "RPBE": 1.19, "ωB97M-V": 0.69}, {"member": "α-AlF₃(01-12) with one added AlF₃ unit", "note": "[Al with 1 SCH₃] + CH₃SH → [Al with 2 SCH₃] + HF.", "r²SCAN+rVV10": 0.53, "HSE06-D3(BJ)": 0.33, "rev-vdW-DF2": 0.46, "RPBE": 0.77, "ωB97M-V": 0.51}], "agreement": {"margin": 0.03, "all methods but RPBE": {"on_each_member's_sign": {"agree": 3, "disagree": 0}, "on_each_pair's_order": {"agree": 3, "disagree": 0}}, "all methods": {"on_each_member's_sign": {"agree": 3, "disagree": 0}, "on_each_pair's_order": {"agree": 3, "disagree": 0}}, "HSE06-D3(BJ) against r²SCAN+rVV10": {"on_each_member's_sign": {"agree": 3, "disagree": 0}, "on_each_pair's_order": {"agree": 3, "disagree": 0}, "mean_difference": -0.2, "mean_absolute_difference_as_percent_of_the_mean_size": 25.1, "mean_absolute_difference_in_changes_between_members_as_percent_of_their_mean_size": 3.3}, "rev-vdW-DF2 against r²SCAN+rVV10": {"on_each_member's_sign": {"agree": 3, "disagree": 0}, "on_each_pair's_order": {"agree": 3, "disagree": 0}, "mean_difference": -0.04, "mean_absolute_difference_as_percent_of_the_mean_size": 5.0, "mean_absolute_difference_in_changes_between_members_as_percent_of_their_mean_size": 8.2}, "ωB97M-V against r²SCAN+rVV10": {"on_each_member's_sign": {"agree": 3, "disagree": 0}, "on_each_pair's_order": {"agree": 3, "disagree": 0}, "mean_difference": -0.0267, "mean_absolute_difference_as_percent_of_the_mean_size": 3.3, "mean_absolute_difference_in_changes_between_members_as_percent_of_their_mean_size": 1.6}, "RPBE against r²SCAN+rVV10": {"on_each_member's_sign": {"agree": 3, "disagree": 0}, "on_each_pair's_order": {"agree": 3, "disagree": 0}, "mean_difference": 0.387, "mean_absolute_difference_as_percent_of_the_mean_size": 48.5, "mean_absolute_difference_in_changes_between_members_as_percent_of_their_mean_size": 37.7}}}, {"quantity": "the energy for the atom to leave with its ligands, in eV", "methods_and_checks": ["A model of a step in thermal atomic layer etching. Materials and reagents are varied systematically, so this pair needn't be a known or workable etch. Each value is the energy of its equation's right side less the left, so a large positive one is a very unfavourable step. What isn't in square brackets is a gas. Each gas is the one written molecule, though some would condense or form dimers, as those of Al and Ga do strongly. Plane-wave PAW DFT, with no zero-point terms. Learned potentials proposed the structures, r²SCAN+rVV10 converged them, and any other method is a single point on those. RPBE has no dispersion term, so can put a state that dispersion binds, as it does a large adsorbed molecule, far too high. This sort missed our check against the temperatures at which chlorosilanes and TiCl₄ begin to etch fluoride powders, which tests only an order. Over 17 cases, the energy of an atom's whole removal from one flat face in r²SCAN+rVV10 put 28 of 38 like pairs (74%) in the measured order, where the mark was 75% and chance gives 50%. Those cases rest on seven slabs, and no other ligand or sort of surface was tested. With two or more ligands on the atom, one search alone can miss a far lower form. "], "members": [{"member": "α-AlF₃(01-12) at its fivefold site", "note": "[Al with 2 SCH₃] → [vacancy] + AlF(SCH₃)₂. By a learned potential, the surface with 2 SCH₃ on its Al atom and 2 F fewer is metastable by about 0.3 eV. In r²SCAN+rVV10 the vacancy can heal by 0.7 eV.", "r²SCAN+rVV10": 5.31, "HSE06-D3(BJ)": 4.97, "rev-vdW-DF2": 4.44, "RPBE": 2.03, "ωB97M-V": 5.17}, {"member": "α-AlF₃(01-12) at its sixfold site", "note": "[Al with 2 SCH₃] → [vacancy] + AlF(SCH₃)₂. In r²SCAN+rVV10 the vacancy can heal by 0.8 eV.", "r²SCAN+rVV10": 5.74, "HSE06-D3(BJ)": 5.43, "rev-vdW-DF2": 4.83, "RPBE": 2.47, "ωB97M-V": 5.58}, {"member": "α-AlF₃(01-12) with one added AlF₃ unit", "note": "[Al with 2 SCH₃] → [vacancy] + AlF(SCH₃)₂.", "r²SCAN+rVV10": 3.85, "HSE06-D3(BJ)": 3.72, "rev-vdW-DF2": 3.3, "RPBE": 1.64, "ωB97M-V": 3.72}], "agreement": {"margin": 0.03, "all methods but RPBE": {"on_each_member's_sign": {"agree": 3, "disagree": 0}, "on_each_pair's_order": {"agree": 3, "disagree": 0}}, "all methods": {"on_each_member's_sign": {"agree": 3, "disagree": 0}, "on_each_pair's_order": {"agree": 3, "disagree": 0}}, "HSE06-D3(BJ) against r²SCAN+rVV10": {"on_each_member's_sign": {"agree": 3, "disagree": 0}, "on_each_pair's_order": {"agree": 3, "disagree": 0}, "mean_difference": -0.26, "mean_absolute_difference_as_percent_of_the_mean_size": 5.2, "mean_absolute_difference_in_changes_between_members_as_percent_of_their_mean_size": 11.1}, "rev-vdW-DF2 against r²SCAN+rVV10": {"on_each_member's_sign": {"agree": 3, "disagree": 0}, "on_each_pair's_order": {"agree": 3, "disagree": 0}, "mean_difference": -0.777, "mean_absolute_difference_as_percent_of_the_mean_size": 15.6, "mean_absolute_difference_in_changes_between_members_as_percent_of_their_mean_size": 19.0}, "ωB97M-V against r²SCAN+rVV10": {"on_each_member's_sign": {"agree": 3, "disagree": 0}, "on_each_pair's_order": {"agree": 3, "disagree": 0}, "mean_difference": -0.143, "mean_absolute_difference_as_percent_of_the_mean_size": 2.9, "mean_absolute_difference_in_changes_between_members_as_percent_of_their_mean_size": 1.6}, "RPBE against r²SCAN+rVV10": {"on_each_member's_sign": {"agree": 3, "disagree": 0}, "on_each_pair's_order": {"agree": 3, "disagree": 0}, "mean_difference": -2.92, "mean_absolute_difference_as_percent_of_the_mean_size": 58.8, "mean_absolute_difference_in_changes_between_members_as_percent_of_their_mean_size": 56.6}}}, {"quantity": "the energy of the whole removal from this site, in eV", "methods_and_checks": ["A model of a step in thermal atomic layer etching. Materials and reagents are varied systematically, so this pair needn't be a known or workable etch. Each value is the energy of its equation's right side less the left, so a large positive one is a very unfavourable step. What isn't in square brackets is a gas. Each gas is the one written molecule, though some would condense or form dimers, as those of Al and Ga do strongly. Plane-wave PAW DFT, with no zero-point terms. Learned potentials proposed the structures, r²SCAN+rVV10 converged them, and any other method is a single point on those. RPBE has no dispersion term, so can put a state that dispersion binds, as it does a large adsorbed molecule, far too high. This sort missed our check against the temperatures at which chlorosilanes and TiCl₄ begin to etch fluoride powders, which tests only an order. Over 17 cases, the energy of an atom's whole removal from one flat face in r²SCAN+rVV10 put 28 of 38 like pairs (74%) in the measured order, where the mark was 75% and chance gives 50%. Those cases rest on seven slabs, and no other ligand or sort of surface was tested. With two or more ligands on the atom, one search alone can miss a far lower form. "], "members": [{"member": "α-AlF₃(01-12) at its fivefold site", "note": "[surface] + 2 CH₃SH → [vacancy] + AlF(SCH₃)₂ + 2 HF. In r²SCAN+rVV10 the vacancy can heal by 0.7 eV.", "r²SCAN+rVV10": 7.18, "HSE06-D3(BJ)": 6.53, "rev-vdW-DF2": 6.21, "RPBE": 4.68, "ωB97M-V": 6.98}, {"member": "α-AlF₃(01-12) at its sixfold site", "note": "[surface] + 2 CH₃SH → [vacancy] + AlF(SCH₃)₂ + 2 HF. In r²SCAN+rVV10 the vacancy can heal by 0.8 eV.", "r²SCAN+rVV10": 7.25, "HSE06-D3(BJ)": 6.6, "rev-vdW-DF2": 6.27, "RPBE": 4.76, "ωB97M-V": 7.04}, {"member": "α-AlF₃(01-12) with one added AlF₃ unit", "note": "[surface] + 2 CH₃SH → [vacancy] + AlF(SCH₃)₂ + 2 HF.", "r²SCAN+rVV10": 5.0, "HSE06-D3(BJ)": 4.49, "rev-vdW-DF2": 4.31, "RPBE": 3.25, "ωB97M-V": 4.83}], "agreement": {"margin": 0.03, "all methods but RPBE": {"on_each_member's_sign": {"agree": 3, "disagree": 0}, "on_each_pair's_order": {"agree": 3, "disagree": 0}}, "all methods": {"on_each_member's_sign": {"agree": 3, "disagree": 0}, "on_each_pair's_order": {"agree": 3, "disagree": 0}}, "HSE06-D3(BJ) against r²SCAN+rVV10": {"on_each_member's_sign": {"agree": 3, "disagree": 0}, "on_each_pair's_order": {"agree": 3, "disagree": 0}, "mean_difference": -0.603, "mean_absolute_difference_as_percent_of_the_mean_size": 9.3, "mean_absolute_difference_in_changes_between_members_as_percent_of_their_mean_size": 6.2}, "rev-vdW-DF2 against r²SCAN+rVV10": {"on_each_member's_sign": {"agree": 3, "disagree": 0}, "on_each_pair's_order": {"agree": 3, "disagree": 0}, "mean_difference": -0.88, "mean_absolute_difference_as_percent_of_the_mean_size": 13.6, "mean_absolute_difference_in_changes_between_members_as_percent_of_their_mean_size": 12.9}, "ωB97M-V against r²SCAN+rVV10": {"on_each_member's_sign": {"agree": 3, "disagree": 0}, "on_each_pair's_order": {"agree": 3, "disagree": 0}, "mean_difference": -0.193, "mean_absolute_difference_as_percent_of_the_mean_size": 3.0, "mean_absolute_difference_in_changes_between_members_as_percent_of_their_mean_size": 1.8}, "RPBE against r²SCAN+rVV10": {"on_each_member's_sign": {"agree": 3, "disagree": 0}, "on_each_pair's_order": {"agree": 3, "disagree": 0}, "mean_difference": -2.25, "mean_absolute_difference_as_percent_of_the_mean_size": 34.7, "mean_absolute_difference_in_changes_between_members_as_percent_of_their_mean_size": 33.3}}}]}